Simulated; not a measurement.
{"formula": "CaYBiSe4", "space_group": "P2/m", "property": "infrared spectrum", "method": {"name": "r²SCAN+rVV10, from the harmonic vibrations at Γ and the Born charges, with the response to a field in r²SCAN", "program": "dft", "known_error": "In our tests of r²SCAN on 200 measured infrared and Raman lines of 41 crystals, half of the frequencies were within 1.6% and nine in ten within 7%, soft ones worst, but no intensity was compared with a measurement."}, "notes": ["By symmetry, the optical modes are 4Ag + 2Bg, seen in Raman spectra alone; and 4Au + 8Bu, seen in infrared spectra alone.", "Only a few kinds of bond are examined in naming a mode's motion, so it may also stretch others.", "The lines are at their harmonic, transverse frequencies. Stability away from Γ wasn't calculated. Intensities are areas, averaged over directions and for a mole of the formula as it's written. A relative one has the largest as 100, and is null where symmetry forbids the line. Brackets give the direction of the field that is absorbed. Only the main shares of the kinetic energy are given.", "The values leave out spin–orbit coupling."], "caution": "Some of these results are doubtful; see the notes after them.", "values": {"infrared_active_lines": 12, "strongest_line_cm-1": 190, "its_intensity_km_per_mol": 430, "total_intensity_km_per_mol": 2326, "highest_polar_longitudinal_frequency_cm-1": 245, "lines": [{"frequency_cm-1": 55, "symmetry": "Bu (⊥ b)", "relative_intensity": 0, "raman_active": false, "kinetic_energy": "Se 37%, Bi 31%, Y 23%"}, {"frequency_cm-1": 57, "symmetry": "Au (∥ b)", "relative_intensity": 9, "raman_active": false, "kinetic_energy": "Bi 51%, Se 23%, Y 19%"}, {"frequency_cm-1": 84, "symmetry": "Au (∥ b)", "relative_intensity": 94, "raman_active": false, "kinetic_energy": "Se 79%, Bi 17%"}, {"frequency_cm-1": 86, "symmetry": "Bu (⊥ b)", "relative_intensity": 0, "raman_active": false, "kinetic_energy": "Bi 40%, Se 26%, Y 21%"}, {"frequency_cm-1": 113, "symmetry": "Bu (⊥ b)", "relative_intensity": 82, "raman_active": false, "kinetic_energy": "Se 60%, Bi 20%, Y 18%"}, {"frequency_cm-1": 119, "symmetry": "Bu (⊥ b)", "relative_intensity": 22, "raman_active": false, "kinetic_energy": "Se 61%, Ca 18%"}, {"frequency_cm-1": 125, "symmetry": "Au (∥ b)", "relative_intensity": 12, "raman_active": false, "kinetic_energy": "Y 53%, Ca 38%", "motion": "stretches Y–Se"}, {"frequency_cm-1": 128, "symmetry": "Bg", "relative_intensity": null, "raman_active": true, "kinetic_energy": "Se 100%"}, {"frequency_cm-1": 130, "symmetry": "Ag", "relative_intensity": null, "raman_active": true, "kinetic_energy": "Se 100%"}, {"frequency_cm-1": 135, "symmetry": "Bg", "relative_intensity": null, "raman_active": true, "kinetic_energy": "Se 100%", "motion": "stretches Y–Se"}, {"frequency_cm-1": 143, "symmetry": "Ag", "relative_intensity": null, "raman_active": true, "kinetic_energy": "Se 100%"}, {"frequency_cm-1": 146, "symmetry": "Ag", "relative_intensity": null, "raman_active": true, "kinetic_energy": "Se 100%"}, {"frequency_cm-1": 172, "symmetry": "Au (∥ b)", "relative_intensity": 100, "raman_active": false, "kinetic_energy": "Ca 48%, Se 41%", "motion": "stretches Ca–Se"}, {"frequency_cm-1": 173, "symmetry": "Bu (⊥ b)", "relative_intensity": 98, "raman_active": false, "kinetic_energy": "Se 47%, Y 27%, Ca 25%", "motion": "stretches Ca–Se and Y–Se"}, {"frequency_cm-1": 181, "symmetry": "Ag", "relative_intensity": null, "raman_active": true, "kinetic_energy": "Se 100%", "motion": "stretches Y–Se and Ca–Se"}, {"frequency_cm-1": 190, "symmetry": "Bu (⊥ b)", "relative_intensity": 100, "raman_active": false, "kinetic_energy": "Se 50%, Y 34%", "motion": "stretches Y–Se"}, {"frequency_cm-1": 197, "symmetry": "Bu (⊥ b)", "relative_intensity": 21, "raman_active": false, "kinetic_energy": "Ca 57%, Se 16%, Bi 15%", "motion": "stretches Ca–Se"}, {"frequency_cm-1": 217, "symmetry": "Bu (⊥ b)", "relative_intensity": 4, "raman_active": false, "kinetic_energy": "Ca 53%, Y 32%", "motion": "stretches Ca–Se"}]}, "structure": {"cell": {"a": 7.087, "b": 4.145, "c": 7.121, "beta": 108.45}, "sites": [["Ca", "1a", 0, 0, 0], ["Y", "1g", 0.5, 0, 0.5], ["Bi", "1f", 0, 0.5, 0.5], ["Se", "2m", 0.2541, 0, 0.7457], ["Se", "2n", 0.262, 0.5, 0.2529]], "relaxed_in": "r²SCAN+rVV10", "starting_structure": "a calculated one, made by putting other elements into a structure from the Materials Project or the Crystallography Open Database and relaxing it with the learned potential PET-OMat"}, "ground_state": {"method": "r²SCAN+rVV10", "program": "dft", "energy_above_hull_meV_per_atom": 26, "magnetic_order": "none"}, "notes_on_the_results": {"notes": ["The second strongest line, at 172 cm⁻¹, is 100% as strong as the strongest, so a small error could make them change places.", "The Born charges, as means over directions and each element's atoms, are 2.50 for Ca, 3.62 for Y, 4.23 for Bi and −2.59 for Se. A line's dipole needn't follow from the mean Born charges, since their principal values run from 1.73 to 3.57 for Ca, from 1.83 to 5.24 for Y, from 2.26 to 6.22 for Bi and from −3.30 to −1.62 for Se.", "The remaining notes are on the crystal's structure and ground state.", "Spin–orbit coupling narrows the gap in r²SCAN+rVV10 little, if at all. In our tests on such compounds of Pb, Bi or Po, that gap was typically 20 to 30% narrower than HSE06's, which may itself be too wide."]}, "run_times": {"this_property": ["r²SCAN+rVV10 finite-difference Γ-point phonons with their ground state (7 atoms, 80 k-points): 61 s on 16 vCPUs (Intel Xeon).", "r²SCAN DFPT permittivity and Born charges with their ground state (7 atoms, 80 k-points, further k-points of its own for the field's response): 40 s on 16 vCPUs (AMD EPYC).", "Together these used 27 vCPU-minutes."]}}